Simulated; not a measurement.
{"formula": "Ba3Mn2ScO9", "space_group": "P-3m1", "property": "electric field gradients and quadrupole couplings", "method": {"name": "r²SCAN+U (U = 1.7 eV on Mn)", "program": "dft", "known_error": "In our tests on 74 crystals, none a known magnet or with a U, 83 quadrupole couplings lay typically 10% from the measured ones, but small ones can be far off, and in four salts with nearly degenerate d orbitals Fe's Mössbauer splittings were mostly 1.6 to 3 times too large."}, "notes": ["The gradients are for atoms at rest. Vzz is the tensor's principal value of largest size. A coupling is the size of eQVzz/h, for the isotope's tabulated quadrupole moment Q (Stone, IAEA, INDC(NDS)-0833, 2021). A site's number counts its element's sites in the structure's order.", "The gradients are those of the magnetic state, whose order, uneven filling of the orbitals or slight distortion can give a site a gradient or an asymmetry that the structure's symmetry forbids. Where it makes a site's atoms differ, the largest is given. An NQR line leaves out the hyperfine field of that order, which would split it.", "The remaining notes are on the crystal's structure and ground state.", "r²SCAN+U can choose the wrong magnetic order, or give one to a crystal that really has none."], "caution": "Some of these results are doubtful; see the notes after them.", "structure": {"cell": {"a": 5.645, "c": 6.934}, "sites": [["Ba", "1a", 0, 0, 0], ["Ba", "2d", "1/3", "2/3", 0.3287], ["Mn", "2d", "1/3", "2/3", 0.8301], ["Sc", "1b", 0, 0, 0.5], ["O", "3e", 0.5, 0, 0], ["O", "6i", 0.1752, 0.8248, 0.6777]], "relaxed_in": "r²SCAN+U (U = 1.7 eV on Mn)", "starting_structure": "a calculated one from the Alexandria database"}, "values": {"sites": {"Ba1": {"Vzz_1e21_V_per_m2": 1.69, "asymmetry": 0.0, "isotope": "137Ba", "quadrupole_coupling_size_MHz": 9.62, "highest_NQR_line_MHz": 4.81}, "Ba2": {"Vzz_1e21_V_per_m2": -0.74, "asymmetry": 0.0, "isotope": "137Ba", "quadrupole_coupling_size_MHz": 4.22, "highest_NQR_line_MHz": 2.11}, "Mn": {"Vzz_1e21_V_per_m2": -0.16, "asymmetry": 0.0, "isotope": "55Mn", "quadrupole_coupling_size_MHz": 1.28, "highest_NQR_line_MHz": 0.384}, "Sc": {"Vzz_1e21_V_per_m2": -0.19, "asymmetry": 0.0, "Vzz_axis": "along c", "isotope": "45Sc", "quadrupole_coupling_size_MHz": 1.02, "highest_NQR_line_MHz": 0.218}, "O1": {"Vzz_1e21_V_per_m2": 8.07, "asymmetry": 0.07, "isotope": "17O", "quadrupole_coupling_size_MHz": 5.0, "highest_NQR_line_MHz": 1.5}, "O2": {"Vzz_1e21_V_per_m2": 7.55, "asymmetry": 0.01, "isotope": "17O", "quadrupole_coupling_size_MHz": 4.68, "highest_NQR_line_MHz": 1.4}}}, "ground_state": {"method": "r²SCAN+U", "program": "dft", "energy_above_hull_meV_per_atom": 63, "magnetic_order": "ferromagnetic", "kind_of_order_is_decided_in_this_method": false}, "notes_on_the_results": {"notes": ["At Ba1, Ba2, Mn, O1 and O2, a coarser mesh of k-points may change the gradient by up to a quarter, or by 0.04 × 10²¹ V/m² where it is small.", "The remaining notes are on the crystal's structure and ground state.", "Another structure of this formula, one built by analogy with a form of Ba₃ErMn₂O₉, in space group P6_3/mmc, lies 58 meV per atom below the crystal.", "The magnetic order is undecided, since the lowest states are too close to rank with confidence.", "The electrons with a U may settle in several states, and this is the lowest that a search found in this cell.", "The ground state's Fermi level lies about 0.3 eV below a gap of about 1.2 eV, with 1 hole between them for every 15 atoms.", "The crystal comes out as a metal with its U, which suits insulators: a U favours moments, and an order of charges or orbitals that would open a gap can be missed."]}, "run_times": {"this_property": ["r²SCAN+U single point with electric field gradients, 2 runs (15 atoms, spin-polarised): 19 s (525 k-points) and 42 s (972 k-points) on 16 vCPUs."]}}